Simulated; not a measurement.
{"formula": "CaGaSn2", "space_group": "P4/mmm", "property": "electric field gradients and quadrupole couplings", "method": {"name": "r²SCAN", "program": "dft", "known_error": "In our tests on 74 crystals, 83 quadrupole couplings of various elements lay typically 10% from the measured ones, and within 25% four times in five, though small ones can be far off."}, "notes": ["The gradients are for atoms at rest. Vzz is the tensor's principal value of largest size. A coupling is the size of eQVzz/h, for the isotope's tabulated quadrupole moment Q (Stone, IAEA, INDC(NDS)-0833, 2021).", "Spin–orbit coupling is left out, which can move the gradients at and beside Sn. In our tests it moved some heavy elements' by next to nothing, and Bi's in Bi₂Se₃ by over half.", "The remaining notes are on the crystal's structure and ground state.", "r²SCAN puts grey tin, the reference for Sn, about 0.1 eV per atom too far below white tin, the metal (against the real difference in Mehl et al., arXiv:2010.07168). So a metal's formation energy can be about 0.1 eV too high for each Sn atom, as our fit to measured intermetallics also finds, with a wide scatter. That changes its energy above the hull only where elemental Sn is a competing phase."], "caution": "Some of these results are doubtful; see the notes after them.", "values": {"sites": {"Ca": {"Vzz_1e21_V_per_m2": 0.16, "asymmetry": 0.0, "isotope": "43Ca", "quadrupole_coupling_size_MHz": 0.154, "highest_NQR_line_MHz": 0.033}, "Ga": {"Vzz_1e21_V_per_m2": 3.96, "asymmetry": 0.0, "Vzz_axis": "along c", "isotope": "69Ga", "quadrupole_coupling_size_MHz": 16.4, "highest_NQR_line_MHz": 8.2}, "Sn": {"Vzz_1e21_V_per_m2": 11.9, "asymmetry": 0.64}}}, "structure": {"cell": {"a": 4.515, "c": 4.817}, "sites": [["Ca", "1a", 0, 0, 0], ["Ga", "1c", 0.5, 0.5, 0], ["Sn", "2e", 0, 0.5, 0.5]], "relaxed_in": "r²SCAN", "starting_structure": "a calculated one from the Alexandria database"}, "ground_state": {"method": "r²SCAN", "program": "dft", "energy_above_hull_meV_per_atom": 114, "magnetic_order": "none"}, "notes_on_the_results": {"notes": ["By Löwdin's projections, Ga's p orbital along the axis of Vzz holds 0.53 electrons, and the two across it 0.67 each on average. These counts move charge from anions to cations, so they compare only between sites with like neighbours, and to about 0.03 electron. In our tests an imbalance of under 0.2 electron followed the gradient poorly.", "At Ca and Sn, a coarser mesh of k-points may change the gradient by up to a quarter, or by 0.04 × 10²¹ V/m² where it is small."]}, "run_times": {"this_property": ["r²SCAN single point with electric field gradients (4 atoms, 10,140 k-points): 17 s on 16 vCPUs (AMD EPYC).", "r²SCAN single point with electric field gradients (4 atoms, 3,888 k-points): 22 s on 4 vCPUs (AMD EPYC).", "r²SCAN single point (4 atoms, 2,178 k-points): 21 s on 4 vCPUs (AMD EPYC).", "Together these used 7.4 vCPU-minutes."]}}